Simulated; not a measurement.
{"material": "amorphous B₆₇Si₃₃ oxide", "nominal_atomic_percent": {"B": 25.14, "O": 62.48, "Si": 12.38}, "how_its_cells_were_made": "The learned potential PET-MAD-S 1.6 cooled 6 melts of about 100 atoms (starting temperature 3700 to 4500 K) at 100 to 120 K/ps, with its pressure corrected to DFT's, to 45% of their starting temperature, and then to 300 K in a few ps. VASP, in r²SCAN+rVV10 without spin, then relaxed each glass's atoms and volume at 0 K. Springs kept the hot anions from pairing. So fast a quench leaves more disorder than a real glass has, and the composition may really crystallise or unmix.", "cell": "Number 6 of 6. One cell's values scatter about the glass's.", "atoms_in_the_cell": {"B": 24, "O": 60, "Si": 12}, "structure": {"method": "A learned potential's quench, last relaxed in r²SCAN+rVV10 by our DFT code.", "cubic_cell_side_angstrom": 11.081, "positions_angstrom": {"B": [[4.8, 2.46, 1.52], [8.13, 6.81, 9.33], [7.47, 3.4, 6.82], [0.12, 0.84, 3.43], [0.46, 10.29, 5.35], [0.64, 8.77, 9.45], [5.13, 8.27, 3.69], [7.36, 10.96, 10.24], [4.3, 1.76, 6.72], [6.92, 8.2, 5.44], [9.64, 3.78, 6.09], [8.6, 6.57, 0.74], [3.56, 7.23, 1.95], [1.55, 5.68, 2.13], [10.13, 3.1, 3.78], [6.34, 9.5, 7.41], [1.13, 9.95, 2.18], [9.29, 4.51, 1.92], [9.13, 9.13, 9.64], [2.03, 4.38, 4.13], [4.32, 9.59, 8.72], [5.7, 0.27, 0.95], [6.63, 5.25, 8.24], [2.49, 2.47, 8.23]], "O": [[8.5, 10.28, 9.97], [10.99, 4.87, 9.68], [3.87, 3.16, 0.83], [9.13, 9.52, 3.21], [3.57, 9.67, 7.58], [6.3, 7.89, 4.28], [1.05, 8.94, 8.16], [6.66, 10.65, 0.29], [9.12, 7.82, 1.01], [0.14, 0.37, 4.7], [2.42, 7.6, 6.32], [10.63, 9.27, 5.48], [6.51, 4.12, 7.49], [2.47, 9.66, 2.31], [1.3, 4.63, 2.98], [0.96, 5.72, 7.45], [8.56, 5.65, 1.74], [3.54, 5.37, 7.32], [5.65, 1.63, 0.85], [7.0, 0.9, 9.41], [0.29, 8.95, 1.79], [10.08, 3.99, 7.36], [3.45, 7.2, 9.13], [7.77, 5.98, 8.29], [8.29, 3.95, 5.89], [3.76, 9.57, 9.97], [7.07, 10.61, 7.08], [4.72, 1.98, 5.43], [0.89, 5.76, 0.93], [5.15, 1.27, 7.65], [8.29, 8.21, 5.51], [4.8, 10.67, 1.72], [5.57, 5.64, 9.0], [3.28, 0.7, 3.64], [5.67, 9.52, 8.61], [10.48, 3.36, 5.1], [4.65, 7.45, 2.74], [8.45, 8.09, 9.06], [1.32, 3.18, 8.21], [1.47, 8.34, 10.44], [8.14, 6.25, 10.58], [10.63, 2.04, 3.12], [9.27, 3.97, 3.17], [4.89, 2.61, 2.88], [1.68, 10.14, 5.92], [2.1, 5.31, 5.1], [7.62, 2.07, 7.08], [10.13, 7.41, 3.58], [3.25, 4.76, 9.94], [10.47, 9.09, 9.82], [6.21, 8.44, 6.59], [3.11, 2.22, 9.44], [3.66, 7.52, 0.63], [1.4, 3.31, 0.09], [2.51, 6.57, 2.51], [10.04, 3.98, 0.9], [2.65, 3.18, 4.23], [3.01, 2.07, 7.04], [4.52, 9.46, 4.0], [0.66, 0.13, 2.39]], "Si": [[3.77, 10.43, 2.92], [0.27, 4.46, 0.13], [9.94, 8.41, 2.27], [3.87, 2.15, 4.06], [3.07, 8.16, 10.38], [3.97, 5.7, 8.85], [0.31, 4.43, 8.17], [9.5, 8.6, 4.55], [2.92, 3.33, 10.62], [2.18, 9.05, 7.02], [6.73, 0.95, 7.82], [2.26, 6.01, 6.53]]}}, "density": {"method": "The volume that VASP's r²SCAN+rVV10 gave after the learned potential's quench.", "known_error": "It was 4% from the measured density (root mean square) in 45 oxide glasses and dense films.", "g_per_cm3": 1.9}, "thermal_conductivity": {"method": "Calculated by the harmonic theory of Allen and Feldman, in r²SCAN+rVV10 without spin, by our plane-wave PAW DFT code. That relaxed the cell's atoms again at its volume, to 0.003 eV/Å, and found its force constants by perturbation theory, at 500 eV and Γ. They were interpolated to 4×4×4 wavevectors, with the long-ranged forces of the Born charges. A mode's diffusivity sums its couplings to the others by the heat flux, and we gave that sum's delta function a Gaussian's standard deviation of 2 meV, which is four spacings of the lower half of the modes. The modes have Bose–Einstein statistics, and the structure is frozen at every temperature. Anharmonicity, the long free paths of sound waves, any electrons' heat and a film's interfaces are left out.", "known_error": "It usually reads low, and it failed its check on films. For about 55 bulk oxide glasses at room temperature, it gave a median 0.8 of the measured value, and 0.65 to 1.1 for eight in ten. About a quarter of those were measured as diffusivities, which we multiplied by our own heat capacities. For 19 oxide and nitride films the median was 0.8 too, but that range was 0.5 to 1.6, and it predicted the changes between one laboratory's films no better than assuming none. In–Zn and In–Ga–Zn oxides read 0.45 to 0.75, and no oxide of Hf or Zr could be checked. Other temperatures are nearly unchecked, and the cold values can be much lower still, as Si₃N₄'s was at 100 K.", "cautions": ["Some of these results are doubtful; see the notes after them."], "at_300_k_w_per_m_k": 0.633, "along_x_y_and_z_at_300_k_w_per_m_k": [0.577, 0.505, 0.818], "by_temperature_w_per_m_k": {"100 K": 0.296, "150 K": 0.405, "200 K": 0.496, "250 K": 0.57, "300 K": 0.633, "400 K": 0.731, "500 K": 0.802, "600 K": 0.854}, "notes_on_the_results": {"cautions": ["In this cell, some interpolated modes away from Γ are imaginary, and are left out."]}}, "dielectric_response": {"method": "Perturbation theory in r²SCAN+rVV10 by our DFT code, on a shifted 2×2×2 mesh, with the ions' part from the harmonic modes at Γ. One soft mode can dominate that part in a cell.", "known_error": "These weren't themselves checked against measurements. In 356 oxide cells both constants were a median 2% above those of a method in VASP, whose static constant erred by about 25% against measured oxides. That one was 1.6 to 1.8 times too high for five of nine films with much La or Zr, and only 0.4 to 0.6 of the four highest measured constants, those of Nb₂O₅, SrTa₂O₆, LaLuO₃ and a bismuth borate.", "electronic_dielectric_constant": 2.08, "static_dielectric_constant": 3.35, "mean_born_charges_e": {"B": 2.28, "O": -1.54, "Si": 3.16}}, "run_times": ["r²SCAN+rVV10 relaxation, perturbation theory with a field and Allen–Feldman sums in our DFT code (96 atoms): 342 s on 16 vCPUs (AMD EPYC)."]}